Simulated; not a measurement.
{"subject": "Si₃Ge with In on 0.694% of the Si sites (2.5×10²⁰ cm⁻³)", "series": ["Dopants on 0.694% of the Si sites of Si₃Ge (2.5×10²⁰ cm⁻³)", "In on Si in Si₃Ge"], "host": {"name": "Si₃Ge", "space_group": "P-4m2", "conventional_vectors_ang": {"a": [0.0, -3.886, 0.0], "b": [3.886, 0.0, 0.0], "c": [0.0, 0.0, 5.493]}, "about": "Its lattice was relaxed beforehand in our DFT code, with r²SCAN. It's an ordered model of an alloy whose real crystals are usually disordered.", "conduction_edge_at": "M", "valence_edge_at": "Γ"}, "cell": {"about": "One neutral dopant in a periodic cell with the undoped lattice, so the dopants form an ordered array, all of them substitutional, with no pairs, clusters or compensating defects. It doesn't show whether so much can be dissolved, or how much of it would be active in a real sample. In particular, one neutral dopant can't form a negative DX centre by taking another's electron.", "formula": "Ge48Si143In", "nearest_dopants_apart_ang": 15.5, "vectors_ang": [[15.542, 0.0, 0.0], [0.0, 15.542, 0.0], [0.0, 0.0, 16.478]]}, "structure": {"method": "r²SCAN in VASP 6.6.1 (our patched build), on a k-mesh of 3×3×3, through Γ, with our own optimiser. PBEsol first relaxed 12 starts with no symmetry in a cell of 64 atoms: the dopant on each of the 2 distinct sites, and on the best one or two, with its neighbours moved out or in, with a bond broken in either of two ways, and shaken. r²SCAN then relaxed the lowest few there, each with the symmetry that it nearly had, and the best once more with no symmetry and a bond stretched. The lowest, and up to three others that might be lower at this concentration, were then relaxed in this cell. A form with less symmetry is taken only if it's lower by about 0.03 eV. In r²SCAN, a dopant whose valence differs from the replaced atom's began with a moment, and unless one is given lost it, or was lower without it. A hybrid's own relaxation, which wasn't run, might trap a carrier that this leaves free.", "site": "Si 2g, beside 2 Si and 2 Ge", "point_group": "mm2", "keeps_the_site's_symmetry": true, "dopant's_move_ang": 0.03, "bonds_ang": ["Si 2.520", "Si 2.520", "Ge 2.560", "Ge 2.560"], "the_replaced_atom's_bonds_ang": ["Si 2.362", "Si 2.362", "Ge 2.396", "Ge 2.396"], "atoms_near_the_dopant_ang": ["In 0.000 0.000 0.000", "Si 2.085 0.000 1.416", "Si -2.085 0.000 1.416", "Ge 0.000 -2.051 -1.533", "Ge 0.000 2.051 -1.533", "Si 1.979 -1.952 2.695", "Si 1.979 1.952 2.695", "Si -1.979 -1.952 2.695", "Si -1.979 1.952 2.695", "Si 0.000 3.898 -0.037", "Si 0.000 -3.899 -0.037", "Si 3.922 0.000 -0.017", "Si -3.922 0.000 -0.017", "Si 1.956 -1.970 -2.865", "Si 1.956 1.969 -2.865", "Si -1.956 -1.970 -2.865", "Si -1.956 1.969 -2.865"], "other_forms": [{"energy_over_it_eV": 0.19, "site": "Si 1c, beside 4 Si", "point_group": "-42m", "keeps_the_site's_symmetry": true, "dopant's_move_ang": 0.0, "bonds_ang": ["Si 2.522", "Si 2.522", "Si 2.522", "Si 2.522"]}], "notes": ["Another site or form lies close, and the other methods might prefer it."]}, "lattice_strain": {"method": "r²SCAN in VASP 6.6.1 (our patched build): the doped cell's stress, less the undoped cell's and corrected for the plane waves' cutoff and the forces left on its atoms, over the host's stiffness. This is the strain that would free the cell, to first order, averaged over the dopant's orientations. It includes the free carriers' own effect. The bands below are at the undoped lattice, and the gap's further change is the undoped host's under this strain, in r²SCAN.", "known_error": "Against measured lattices, for 17 dopants in Si, Ge, diamond, GaAs, GaSb and two oxides, the median error in the strain over the dopants' density was 0.25 Å³, or 9%, with every sign right, which passed our check. In those oxides, Nb's in SrTiO₃ was 1% too large, and Sn's in In₂O₃ 37% too small. It has no layered host.", "mean_linear_strain_percent": 0.099, "by_axis_percent": {"across c": 0.067, "along c": 0.162}, "linear_strain_over_the_dopants'_density_ang3": 3.92, "gap's_further_change_eV": 0.001}, "bands": {"method": "Each method is a self-consistent run in VASP 6.6.1 (our patched build) on the structure above, with a Gaussian smearing of 0.08 eV and no spin–orbit coupling. Our own script unfolds its orbitals by projecting them on the host's Bloch states. A doped cell's band edge is where most of the weight of the host's edge state has gone, so the dopant's own states may lie in the gap beyond it. Where the dopant splits degenerate states, an edge or valley is the mean of those that fold onto one k-point of the cell. Changes are from the same cell with no dopant, and an edge's own shift is against the mean potential at the cores of the host's atoms beyond the dopant's neighbours. A share on an atom is that of the weight within all the atoms' spheres. Carriers count as free where over half of their orbital (or 35%, if that gives a whole number of them) lies on the host's few states nearest the edge, or nearly all on its nearest dozen, and the edge itself holds some. Two filled orbitals that share one such state evenly count as one. The plane waves reach 330 eV, with the PAW files Ge_GW, In_d_GW and Si_GW. The undoped host's Fermi surface for that many carriers comes from fine k-meshes of its primitive cell, in the same method, at 0 K, and gives the rigid bands' values. The unfolded band's shift and slope at 4 pairs of k-points then give the values with the dopant, and those with the same carriers in a uniform background in its place. Those points lie away from the array's Bragg planes, on HSE06's surface for the nearest of 0.5, 1, 2 or 3 carriers in the cell. An ordered array also slows an orbital just by mixing in the host's states that it folds nearby, as a random alloy wouldn't. So the slope is divided by that which the same mixture of up to 14 of the nearest would have in the rigid bands. The Fermi level and the edges keep the array's repulsion between those states, except among nearly level ones, whose mean is taken. The optical mass is ne²/ε₀ωp², with ωp unscreened, so a measured plasma edge lies lower by about √ε∞. It has no enhancement by phonons. None of these functionals has the carriers' dynamical screening, which narrows a real doped crystal's gap, and only the hybrid has part of their exchange. The array folds host states near the valence edge onto each other, and the dopant's self-consistent potential mixes them. The scattering potential is the root-mean-square matrix element between those that first become nearly level, about 0.08 eV from the edge and 0.40 Å⁻¹ apart, times the cell's volume. Where a second band is nearly level at the same wavevector, the mean includes the element with it too, which may be zero by symmetry. In the Born approximation the rate of scattering between them goes as its square. It isn't a mobility, and says nothing of scattering between other states. It's left out where the dopant mixes them strongly with further levels.", "known_error": "The masses missed our check against measured plasma energies: for 10 pairs of host and dopant, HSE06's median error was 32%, and the meta-GGAs' 19 to 34%. In HSE06, Mo in In₂O₃ got no mass, and counts as a miss. P in Ge was within 1%, Sn in In₂O₃ about 10% too light, C in GaAs 45% too heavy, and Nb in SrTiO₃ 65% too light. Two labs' masses for Al in ZnO themselves differ by a factor of 1.8. The rise of the absorption edge, or of the Fermi level over the valence edge, missed our check: for 10 donors in oxides and GaN, HSE06's was always above the measured one, by a median of 0.24 eV, or 82%, and the meta-GGAs' by 0.23 to 0.29 eV. It had the right order in 39 of the 41 pairs of one lab's samples that differ by over 0.05 eV. The gap's narrowing by carriers missed our check: for Si in β-Ga₂O₃ and Zn in GaAs, HSE06 gave only about 12% of that inferred from measurements, and the meta-GGAs about 5%. In our tests on F in ZnO and Al in Si, a cutoff of 620 eV with finer grids moved the meta-GGAs' change of gap, Fermi level and mass by at most 1%. For Al in 54 atoms of Si, a finer k-mesh moved HSE06's by 3%, 1% and under 1%. The array's shape matters. For 147 dopants in two shapes of cell, scaled to one concentration, r²SCAN's change of gap differed by a median of 0.012 eV (28% of it), and for one in ten by over 0.04 eV, or more than its own size. Between two shapes of cell, for 120 donors and acceptors in r²SCAN, the dopant's effect on the Fermi level differed by a median of 0.006 eV (2% of its depth), and for one in ten by over 0.04 eV (9%). Its effect on the mass differed by under 4% of the mass for nine in ten.", "r²SCAN, a meta-GGA": {"k_mesh": "3×3×3, through Γ", "spin": "It was run without spin.", "outcome": "Each dopant gives 1 free hole to the host's valence band, or 2.5×10²⁰ cm⁻³.", "undoped_gap_eV": 0.553, "gap_change_eV": -0.079, "conduction_edge": {"shift_eV": 0.016, "weight_kept_percent": 99, "on_the_dopant_percent": 0.4}, "valence_edge": {"shift_eV": 0.096, "weight_kept_percent": 80, "on_the_dopant_percent": 4.7, "split_between": [{"shift_eV": -0.212, "weight_percent": 17}, {"shift_eV": 0.096, "weight_percent": 80}]}, "next_valleys": [{"band": "conduction", "at": "0.33 of the way from Γ to Z", "from_the_edge_when_undoped_eV": 0.189, "change_eV": -0.004}], "free_holes": {"with_the_dopant": {"fermi_level_below_the_valence_edge_eV": 0.165, "fermi_level_below_the_conduction_edge_eV": 0.639, "optical_mass_in_electron_masses": 0.329, "unscreened_plasma_energy_eV": 1.03}, "undoped_in_a_uniform_background": {"gap_change_eV": 0.005, "fermi_level_below_the_valence_edge_eV": 0.147, "optical_mass_in_electron_masses": 0.311, "unscreened_plasma_energy_eV": 1.06}, "undoped_with_rigid_bands": {"fermi_level_below_the_valence_edge_eV": 0.147, "optical_mass_in_electron_masses": 0.311, "optical_mass_by_axis": {"across c": 0.312, "along c": 0.308}, "unscreened_plasma_energy_eV": 1.06, "states_at_the_fermi_level_per_eV_cm3": 2.9e+21}, "rigid_bands'_change_with_spin_orbit_coupling": {"fermi_level's_depth_eV": 0.035, "optical_mass_percent": 12}}, "band_at_the_fermi_surface": {"slope_over_the_undoped_band's": 0.94, "at_each_pair_of_k_points": [0.92, 0.95, 0.95, 0.93], "with_only_the_seven_nearest_put_down_to_the_array": 0.92, "with_the_array's_own_slowing": 0.87, "weight_kept_percent": 83, "on_the_dopant_percent": 4.1, "mostly_in_its_shell": "p", "on_the_replaced_atom_when_undoped_percent": 0.5}, "scattering_potential_for_holes_eV_ang3": 290.0, "notes": ["The dopant's effect on the Fermi level's depth is uncertain, as another method's note shows."]}, "TASK, a meta-GGA made for band gaps": {"k_mesh": "3×3×3, through Γ", "spin": "It was run without spin.", "outcome": "Each dopant gives 1 free hole to the host's valence band, or 2.5×10²⁰ cm⁻³.", "undoped_gap_eV": 0.756, "gap_change_eV": -0.085, "conduction_edge": {"shift_eV": 0.018, "weight_kept_percent": 99, "on_the_dopant_percent": 0.4}, "valence_edge": {"shift_eV": 0.103, "weight_kept_percent": 81, "on_the_dopant_percent": 4.5, "split_between": [{"shift_eV": -0.232, "weight_percent": 10}, {"shift_eV": 0.103, "weight_percent": 81}]}, "next_valleys": [{"band": "conduction", "at": "0.33 of the way from Γ to Z", "from_the_edge_when_undoped_eV": 0.254, "change_eV": -0.006}], "free_holes": {"with_the_dopant": {"fermi_level_below_the_valence_edge_eV": 0.181, "fermi_level_below_the_conduction_edge_eV": 0.853, "optical_mass_in_electron_masses": 0.297, "unscreened_plasma_energy_eV": 1.08}, "undoped_in_a_uniform_background": {"gap_change_eV": 0.006, "fermi_level_below_the_valence_edge_eV": 0.164, "optical_mass_in_electron_masses": 0.281, "unscreened_plasma_energy_eV": 1.11}, "undoped_with_rigid_bands": {"fermi_level_below_the_valence_edge_eV": 0.164, "optical_mass_in_electron_masses": 0.281, "optical_mass_by_axis": {"across c": 0.282, "along c": 0.279}, "unscreened_plasma_energy_eV": 1.11, "states_at_the_fermi_level_per_eV_cm3": 2.6e+21}}, "band_at_the_fermi_surface": {"slope_over_the_undoped_band's": 0.95, "at_each_pair_of_k_points": [0.93, 0.96, 0.96, 0.93], "with_only_the_seven_nearest_put_down_to_the_array": 0.92, "with_the_array's_own_slowing": 0.88, "weight_kept_percent": 84, "on_the_dopant_percent": 4.0, "mostly_in_its_shell": "p", "on_the_replaced_atom_when_undoped_percent": 0.5}, "scattering_potential_for_holes_eV_ang3": 320.0, "notes": ["The dopant's effect on the Fermi level's depth is uncertain, as another method's note shows."]}, "LAK, a meta-GGA made for gaps and bonding": {"k_mesh": "3×3×3, through Γ", "spin": "It was run without spin.", "outcome": "Each dopant gives 1 free hole to the host's valence band, or 2.5×10²⁰ cm⁻³.", "undoped_gap_eV": 0.929, "gap_change_eV": -0.098, "conduction_edge": {"shift_eV": 0.016, "weight_kept_percent": 99, "on_the_dopant_percent": 0.4}, "valence_edge": {"shift_eV": 0.114, "weight_kept_percent": 75, "on_the_dopant_percent": 5.9, "split_between": [{"shift_eV": -0.227, "weight_percent": 8}, {"shift_eV": -0.181, "weight_percent": 14}, {"shift_eV": 0.091, "weight_percent": 41}, {"shift_eV": 0.141, "weight_percent": 34}]}, "next_valleys": [{"band": "conduction", "at": "0.33 of the way from Γ to Z", "from_the_edge_when_undoped_eV": 0.156, "change_eV": -0.003}], "free_holes": {"with_the_dopant": {"fermi_level_below_the_valence_edge_eV": 0.161, "fermi_level_below_the_conduction_edge_eV": 0.991, "optical_mass_in_electron_masses": 0.352, "unscreened_plasma_energy_eV": 0.992}, "undoped_in_a_uniform_background": {"gap_change_eV": 0.005, "fermi_level_below_the_valence_edge_eV": 0.143, "optical_mass_in_electron_masses": 0.325, "unscreened_plasma_energy_eV": 1.03}, "undoped_with_rigid_bands": {"fermi_level_below_the_valence_edge_eV": 0.143, "optical_mass_in_electron_masses": 0.324, "optical_mass_by_axis": {"across c": 0.325, "along c": 0.324}, "unscreened_plasma_energy_eV": 1.03, "states_at_the_fermi_level_per_eV_cm3": 2.9e+21}}, "band_at_the_fermi_surface": {"slope_over_the_undoped_band's": 0.92, "at_each_pair_of_k_points": [0.9, 0.94, 0.94, 0.9], "with_only_the_seven_nearest_put_down_to_the_array": 0.88, "with_the_array's_own_slowing": 0.82, "weight_kept_percent": 77, "on_the_dopant_percent": 5.5, "mostly_in_its_shell": "p", "on_the_replaced_atom_when_undoped_percent": 0.5}, "scattering_potential_for_holes_eV_ang3": 330.0, "notes": ["The dopant's effect on the Fermi level's depth is uncertain. Against the uniform background it's +0.02 eV by the sampled k-points, but -0.01 eV by the two cells' own k-meshes, of a depth of 0.16 eV."]}, "no_result": {"HSE06": "It wasn't run in this cell."}, "agreement": "The methods agree on the number of free carriers. At the undoped lattice the gap narrows in r²SCAN, TASK and LAK. Against the rigid bands', the optical mass changes by no more than 8% in r²SCAN and TASK, and rises in LAK. That difference may be due to the correction for the array, rather than to the functionals."}, "run_times": ["PBEsol relaxation of a doped cell in VASP, 12 runs (64 atoms): 176 to 537 s each on 8 vCPUs (AMD EPYC, Intel Xeon).", "r²SCAN relaxation of a doped cell in VASP, 4 runs (64 to 192 atoms): 650 to 2,422 s each on 32 vCPUs (AMD EPYC, Intel Xeon).", "r²SCAN relaxation of a doped cell in VASP (64 atoms): 472 s on 16 vCPUs (AMD EPYC).", "r²SCAN bands of the doped cell in VASP (192 atoms): 2,731 s on 32 vCPUs (AMD EPYC).", "r²SCAN bands of the undoped cell in VASP (192 atoms): 2,748 s on 32 vCPUs (AMD EPYC).", "r²SCAN bands of the undoped cell with carriers in a uniform background in VASP (192 atoms): 2,276 s on 32 vCPUs (AMD EPYC).", "TASK bands of the doped cell in VASP (192 atoms): 3,531 s on 32 vCPUs (Intel Xeon).", "TASK bands of the undoped cell in VASP (192 atoms): 1,279 s on 32 vCPUs (AMD EPYC).", "TASK bands of the undoped cell with carriers in a uniform background in VASP (192 atoms): 2,260 s on 32 vCPUs (Intel Xeon).", "LAK bands of the doped cell in VASP (192 atoms): 2,570 s on 32 vCPUs (Intel Xeon).", "LAK bands of the undoped cell in VASP (192 atoms): 1,451 s on 32 vCPUs (AMD EPYC).", "LAK bands of the undoped cell with carriers in a uniform background in VASP (192 atoms): 2,522 s on 32 vCPUs (AMD EPYC).", "r²SCAN stress of the doped cell in VASP (192 atoms): 3,466 s on 32 vCPUs (Intel Xeon).", "r²SCAN stress of the undoped cell in VASP (192 atoms): 2,603 s on 32 vCPUs (AMD EPYC)."]}